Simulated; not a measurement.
{"material": "amorphous Al₆₂La₂₉Si₉ oxide", "family": "amorphous high-κ oxides", "design": {"base": "Al", "second": "Si", "second_percent": 9, "third": "La", "third_percent": 29, "fourth": null, "fourth_percent": 0, "nitrogen": 0}, "nominal_atomic_percent": {"Al": 24.36, "La": 11.39, "O": 60.71, "Si": 3.54}, "method": "One cell of this glass, which learned potentials quenched from the melt and DFT then relaxed. One cell's values scatter about the glass's. Springs kept the hot anions from pairing. So fast a quench leaves more disorder than a real glass has, and the composition may really crystallise or unmix. VASP then calculated the cells in r²SCAN+rVV10 at one k-point, without spin. A cell counts as relaxed if no force is over 0.15 eV/Å. A learned potential proposes how the ions follow a strain or a field, and directions in which it slides are pinned. That can leave one cell's modulus a fifth too high. The moduli are Voigt's averages, an upper bound. Neighbours are counted within 1.32 times the cation's usual distance to its three nearest anions, and their means are over the cations. The mean bond length averages each kind of bond's median. The formation energy is from the elements' crystals and molecules, whose runs had their own cutoff and k-meshes, with no correction. The electrons' responses are plain r²SCAN's. The spectrum is of independent electrons on a finer mesh, with the empty bands raised by HSE06's shift. Tauc's line is fitted where α is 30,000 to 200,000 per cm, and no gap is given where it ends well below the cells' lowest transitions. The index is at 633 nm, from ε∞ in a finite field, with that spectrum's dispersion.", "check_against_measurements": {"summary": "Against measurements on dense films and bulk glasses of oxides and oxynitrides, this method's mean error, and its root-mean-square error in a change, were: density 1% low and 5% (45 cases); Young's modulus 18% low and 21% (29 cases); index 1% high and 3% (34 cases); dielectric constant κ 3% low and 37% (76 cases); Tauc gap 13% low and 23% (31 cases, and 1 with no value). Over amorphous materials of all sorts, they were 1% high and 2% for 50 bond lengths, and 1% high and 13% for 53 coordination numbers. No formation energy or thermal conductivity was compared.", "properties": {"density": {"bar": "met", "least_change_taken_as_resolved": "12%"}, "Young's modulus": {"bar": "missed, with an error in a change of 21% (23% among films), against a bar of 11% and 64% for predicting no change", "least_change_taken_as_resolved": "26%"}, "refractive index": {"bar": "missed, with an error in a change of 4.1% among films, against a bar of 3.5% and 19% for predicting no change", "least_change_taken_as_resolved": "7%"}, "dielectric constant κ": {"bar": "missed, with an error in a change of 37% (45% among films), against a bar of 15% and 90% for predicting no change", "least_change_taken_as_resolved": "57%"}, "Tauc gap": {"bar": "missed, with an error in a change of 23%, against a bar of 9% and 39% for predicting no change", "least_change_taken_as_resolved": "26%"}, "mean bond length": {"bar": "missed, with an error in a change of 2.7% among films, against a bar of 2% and 22% for predicting no change", "least_change_taken_as_resolved": "4%"}, "mean coordination number": {"bar": "missed, with an error in a change of 13% (15% among films), against a bar of 10% and 69% for predicting no change", "least_change_taken_as_resolved": "17%"}}}, "atoms_in_the_cell": {"Al": 24, "La": 12, "O": 60, "Si": 3}, "density_g_per_cm3": 4.383, "youngs_modulus_gpa": 114.592, "mean_coordination": 5.256, "mean_bond_length_angstrom": 2.091, "formation_energy_ev_per_atom": -3.388, "bulk_modulus_gpa": 99.991, "shear_modulus_gpa": 43.771, "failures": [], "structure_from_the_learned_potential": {"cubic_cell_side_angstrom": 10.827, "positions_angstrom": {"Al": [[7.452, 3.562, 5.123], [4.271, 2.198, 4.932], [7.395, 2.652, 2.138], [2.63, 6.348, 1.619], [1.544, 8.036, 3.944], [5.289, 4.634, 1.686], [7.66, 5.576, 2.495], [3.522, 1.282, 7.958], [6.565, 4.678, 7.777], [2.294, 3.609, 6.346], [6.654, 1.509, 6.782], [6.214, 9.22, 6.448], [3.075, 9.501, 6.275], [7.715, 6.427, 6.013], [7.853, 10.615, 2.83], [1.328, 2.398, 9.557], [1.108, 10.43, 0.629], [6.172, 10.558, 8.864], [1.132, 10.161, 8.59], [1.88, 0.236, 3.846], [9.065, 8.061, 4.286], [6.39, 9.701, 0.988], [4.908, 5.076, 4.758], [10.301, 1.559, 2.717]], "La": [[10.018, 3.763, 7.389], [6.159, 2.704, 9.838], [2.922, 5.115, 9.346], [9.458, 0.252, 5.89], [9.319, 0.587, 10.146], [9.391, 4.509, 10.619], [10.631, 5.151, 4.002], [6.188, 6.983, 9.853], [9.63, 7.941, 1.224], [3.942, 0.861, 1.522], [9.854, 7.609, 8.336], [5.271, 8.094, 3.567]], "O": [[3.762, 7.384, 9.579], [7.913, 7.16, 3.276], [6.086, 10.477, 2.591], [5.611, 5.523, 3.191], [10.68, 7.851, 3.468], [4.144, 6.586, 5.125], [1.161, 0.615, 9.85], [5.123, 0.616, 7.793], [6.713, 7.832, 5.481], [8.319, 2.314, 6.148], [1.6, 5.092, 2.287], [8.613, 7.104, 10.223], [2.665, 9.579, 10.827], [5.262, 4.967, 9.02], [10.826, 3.197, 2.354], [10.31, 2.532, 9.4], [10.364, 10.241, 7.857], [2.59, 2.563, 1.869], [0.755, 3.746, 5.515], [8.728, 4.922, 5.533], [7.394, 6.29, 7.723], [1.936, 9.552, 4.843], [1.523, 6.647, 5.06], [0.283, 0.942, 4.159], [6.355, 8.958, 8.228], [2.828, 5.243, 6.931], [8.131, 9.927, 1.189], [1.284, 3.752, 10.821], [5.617, 2.85, 1.77], [6.328, 4.924, 5.81], [3.471, 0.987, 3.955], [3.329, 2.124, 9.524], [3.689, 3.856, 4.709], [1.36, 8.432, 8.892], [7.877, 4.065, 8.932], [6.82, 5.161, 0.943], [10.633, 0.706, 1.287], [1.732, 6.997, 0.242], [4.678, 9.527, 5.625], [3.908, 5.337, 0.914], [10.674, 9.376, 10.728], [6.036, 2.243, 5.051], [7.725, 3.925, 3.338], [8.749, 9.739, 4.008], [1.975, 10.496, 2.205], [7.189, 10.68, 6.185], [8.471, 1.425, 3.001], [2.497, 10.649, 7.536], [8.062, 2.472, 0.536], [10.604, 5.565, 8.723], [2.829, 7.921, 6.905], [3.336, 2.155, 6.453], [5.754, 10.735, 10.57], [1.572, 3.261, 8.015], [9.253, 7.491, 5.916], [5.817, 8.107, 1.151], [2.835, 7.614, 2.81], [6.041, 2.995, 7.55], [7.481, 0.91, 8.648], [9.367, 5.578, 1.895]], "Si": [[2.815, 6.598, 6.052], [1.431, 3.604, 1.625], [2.443, 8.155, 10.097]]}}, "structure_relaxed_by_dft": {"cubic_cell_side_angstrom": 10.836, "positions_angstrom": {"Al": [[7.467, 3.559, 5.135], [4.285, 2.182, 4.937], [7.41, 2.663, 2.136], [2.645, 6.359, 1.622], [1.543, 8.048, 3.935], [5.292, 4.635, 1.686], [7.658, 5.575, 2.512], [3.524, 1.288, 7.969], [6.555, 4.682, 7.778], [2.317, 3.608, 6.329], [6.673, 1.502, 6.801], [6.215, 9.221, 6.463], [3.077, 9.511, 6.276], [7.722, 6.436, 6.03], [7.835, 10.637, 2.837], [1.34, 2.392, 9.567], [1.094, 10.426, 0.64], [6.163, 10.569, 8.879], [1.14, 10.176, 8.596], [1.884, 0.236, 3.852], [9.069, 8.068, 4.301], [6.385, 9.725, 0.983], [4.918, 5.07, 4.764], [10.3, 1.559, 2.714]], "La": [[10.057, 3.781, 7.395], [6.178, 2.713, 9.849], [2.881, 5.13, 9.344], [9.466, 0.242, 5.89], [9.334, 0.605, 10.147], [9.393, 4.539, 10.624], [10.647, 5.152, 3.998], [6.175, 6.969, 9.858], [9.571, 7.969, 1.246], [3.931, 0.858, 1.504], [9.874, 7.627, 8.36], [5.289, 8.097, 3.573]], "O": [[3.771, 7.398, 9.579], [7.91, 7.154, 3.304], [6.065, 10.476, 2.596], [5.631, 5.513, 3.197], [10.68, 7.856, 3.473], [4.159, 6.581, 5.13], [1.153, 0.608, 9.868], [5.127, 0.62, 7.798], [6.716, 7.836, 5.498], [8.346, 2.311, 6.151], [1.606, 5.104, 2.285], [8.628, 7.101, 10.229], [2.668, 9.594, 0.005], [5.238, 4.958, 9.019], [0.003, 3.198, 2.358], [10.333, 2.533, 9.384], [10.374, 10.25, 7.86], [2.607, 2.58, 1.875], [0.761, 3.745, 5.518], [8.739, 4.934, 5.549], [7.38, 6.299, 7.737], [1.934, 9.559, 4.845], [1.528, 6.654, 5.048], [0.276, 0.926, 4.148], [6.355, 8.968, 8.25], [2.815, 5.246, 6.93], [8.119, 9.978, 1.184], [1.274, 3.746, 10.832], [5.634, 2.849, 1.751], [6.338, 4.924, 5.821], [3.476, 0.981, 3.959], [3.325, 2.111, 9.548], [3.697, 3.848, 4.733], [1.369, 8.452, 8.902], [7.884, 4.083, 8.932], [6.833, 5.156, 0.948], [10.636, 0.698, 1.287], [1.75, 7.001, 0.238], [4.683, 9.522, 5.63], [3.92, 5.35, 0.912], [10.67, 9.362, 10.747], [6.053, 2.242, 5.064], [7.74, 3.924, 3.35], [8.738, 9.74, 3.996], [1.975, 10.508, 2.206], [7.196, 10.681, 6.202], [8.472, 1.432, 2.994], [2.499, 10.664, 7.54], [8.091, 2.488, 0.537], [10.652, 5.579, 8.722], [2.828, 7.929, 6.904], [3.347, 2.145, 6.455], [5.738, 10.77, 10.584], [1.598, 3.244, 8.011], [9.259, 7.513, 5.939], [5.866, 8.109, 1.14], [2.852, 7.629, 2.813], [6.061, 2.992, 7.554], [7.476, 0.911, 8.664], [9.366, 5.598, 1.902]], "Si": [[2.819, 6.603, 6.048], [1.436, 3.611, 1.63], [2.451, 8.169, 10.108]]}}, "run_times": ["melt and quench on the learned potential PET-MAD-S 1.6 (with VASP's single points, to correct its pressure), 6 runs (99 to 102 atoms): 2,746 to 3,634 s each on 4 vCPUs (Intel Xeon).", "r²SCAN+rVV10 relaxation in VASP, 6 runs (99 to 102 atoms): 282 to 588 s each on 16 vCPUs (AMD EPYC, Intel Xeon).", "r²SCAN response to a field in VASP, 4 runs (99 to 102 atoms): 1,037 to 2,298 s each on 16 vCPUs (AMD EPYC, Intel Xeon).", "r²SCAN+rVV10 force constants in VASP, 4 runs (99 to 102 atoms): 619 to 1,328 s each on 16 vCPUs (AMD EPYC).", "r²SCAN+rVV10 elastic constants in VASP, 6 runs (99 to 102 atoms): 904 to 1,591 s each on 16 vCPUs (Intel Xeon).", "HSE06 levels in VASP, 4 runs (99 to 102 atoms): 172 to 299 s each on 16 vCPUs (AMD EPYC, Intel Xeon).", "r²SCAN optical spectrum in VASP, 4 runs (99 to 102 atoms): 568 to 1,192 s each on 16 vCPUs (AMD EPYC, Intel Xeon)."]}